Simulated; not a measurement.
{"formula": "Nb", "space_group": "Im-3m", "property": "sound speeds, the Debye temperature, and rough estimates of the thermal conductivity", "method": {"name": "Christoffel's equation for sound, starting from the crystal as relaxed in BEEF-vdW", "program": "VASP 6.6.1", "run_in": "BEEF-vdW", "by_quantity": ["Debye temperature, longitudinal speed of sound, transverse speed of sound: BEEF-vdW, from the elastic constants"], "in_general": "The elastic constants, from strained cells in the ground state's own method, give the speeds and the Debye temperature. Cahill's model gives the conductivity of a glass, and Slack's formula a rough one for the crystal, with no scattering calculated and the anharmonicity guessed from Poisson's ratio. In our test on 51 measured crystals, with r²SCAN's elastic constants, Slack's was typically off by a factor of 2.6, either way. The ground state's own program gives the stresses. Our own scripts fit the elastic constants to them, and apply the published formulas."}, "structure": {"cell": {"a": 3.316}, "sites": [["Nb", "2a", 0, 0, 0]], "relaxed_in": "BEEF-vdW", "starting_structure": "a measured one from the Crystallography Open Database"}, "values": {"longitudinal_sound_speed_of_a_polycrystal_in_km/s": 4.96, "shear_sound_speed_of_a_polycrystal_in_km/s": 1.85, "Debye_mean_of_the_sound_speeds_in_km/s": 2.06, "highest_sound_speed_in_any_direction_in_km/s": 5.31, "lowest_sound_speed_in_any_direction_in_km/s": 1.51, "acoustic_impedance_of_a_polycrystal_in_MRayl": 42.0, "Debye_temperature_from_the_elastic_constants_in_K": 233, "least_lattice_thermal_conductivity_at_300_K_by_Cahill's_model_in_W/(m_K)": 0.64, "lattice_thermal_conductivity_at_300_K_by_Slack's_formula_in_W/(m_K)": null}, "notes_on_the_results": {"notes": ["Sound, from the elastic constants by VASP's BEEF-vdW: in a polycrystal 4.96 km/s lengthwise and 1.85 in shear, from a bulk modulus of 169 GPa, a shear modulus of 29.0 GPa and a density of 8.46 g/cm³. Its acoustic impedance is 42.0 MRayl.", "The three waves' speeds in km/s are 5.31, 1.51 and 1.51 along a. Over all directions they range from 1.51 to 5.31.", "Debye temperature: 233 K, from a mean speed of 2.06 km/s, which is over the single crystal's directions and weights the slowest waves most.", "Cahill's model gives 0.64 W/(m K) at 300 K for the conductivity that its lattice would have as a glass, which is roughly the least that it could have.", "In BEEF-vdW it is a metal, whose electrons carry and scatter heat, so Slack's estimate is left out."]}, "run_times": {"this_calculation": ["The learned potential PET-OMat, finite-difference Hessian to precondition DFT's relaxation, 2 runs (1 atom): 1 s each on 4 vCPUs (AMD EPYC).", "VASP, BEEF-vdW relaxation in a fixed cell for the elastic constants, 2 runs (1 atom, 28×28×28 k-mesh, 1 step): 1.7 min each on 16 vCPUs.", "Together these used 55 vCPU-minutes."]}}